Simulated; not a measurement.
{"formula": "Ga12Al6Ge", "space_group": "R-3", "property": "Bader charges", "method": {"name": "r²SCAN, with Bader's analysis of the density", "program": "our DFT code", "known_error": "In our tests on over 100 crystals, our DFT code's and VASP's mean charges of an element differed by 0.01 e in the median, and by about 0.3 e at most, in perchlorates, where our DFT code's match a calculation with all the electrons."}, "notes": ["Sites are numbered by element in the order of the structure's list, and are given only where an element's atoms differ by 0.05 e or more.", "A Bader charge is not an oxidation state: in a salt it's usually smaller, and in an alloy it also counts how the atoms share the space.", "Our own script averages the atoms' charges, and gives any maximum of the density on a bond between two like atoms of a non-metal or metalloid to those atoms.", "Electrons between the atoms, as in an electride, count as an atom's unless the density has a maximum there."], "structure": {"cell": {"a": 10.802, "c": 10.605}, "sites": [["Ga", "18f", 0.0499, 0.2588, 0.9298], ["Ga", "18f", 0.0549, 0.2558, 0.4404], ["Al", "18f", 0.0336, 0.1676, 0.6946], ["Ge", "3a", 0, 0, 0]], "relaxed_in": "r²SCAN", "starting_structure": "a calculated one from the Alexandria database"}, "values": {"mean_charges_e": {"Ga": -0.43, "Al": 0.91, "Ge": -0.32}, "charges_of_unlike_sites_e": {"Ga1": -0.28, "Ga2": -0.58}, "mean_basin_volumes_Å3": {"Ga": 21.0, "Al": 13.8, "Ge": 22.5}}, "ground_state": {"method": "r²SCAN", "program": "our DFT code", "energy_above_hull_meV_per_atom": 122, "magnetic_order": "none"}, "run_times": {"this_property": ["Our DFT code, r²SCAN single point with Bader charges (19 atoms, 275 k-points): 24 s on 16 vCPUs (Intel Xeon)."]}}